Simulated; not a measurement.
{"material": "amorphous SiO₂/largely crystalline HfO₂ with an oxide layer of Tb, at 10.9×10¹⁴ cations/cm²", "family": "thinner and thicker dipole layers between amorphous silica and largely crystalline hafnia", "design": {"dopant": "Tb", "codopant": null, "share": 50, "cations": 12}, "added_cations_1e14_per_cm2": {"Tb": 10.88}, "method": "Learned potentials made this structure. NEP89 quenched the two films, and PET-MAD relaxed them, and then, with every mass set to 25 u, melted the middle of the stack at 5000 K, held it at 3200 K for 4.5 ps, cooled it to 1400 K in 9 ps and then to 100 K, and relaxed it. r²SCAN in our DFT code at 500 eV (PAW, Γ point, dipole correction) then relaxed it for up to 12 steps, towards 0.12 eV/Å. Atoms tagged 0 stayed where the potentials put them, and those tagged 2 moved as one body. The undoped stacks' and crystalline oxides' values were calculated beforehand in our DFT code, with the same PAW files. A threshold shift is the vacuum step of a blank, which is the same stack with a layer of HfO₂, less this stack's. The learned potential is poor for open 4f shells, so it melted Y in place of Tb, and only the DFT relaxation tells the two apart. There Tb is trivalent, with its 4f electrons held in the core, so their levels are left out of the gap. The blank's layer has as many cations as this one. What HSE06 adds to the blank is taken from a blank with eight. No cell was tested for whether bonds still join the silica to the hafnia.", "check_against_measurements": "At this dose the method failed its check. With La, Al and Y, mean shifts from the blank were 0.37 V off, where predicting no shift gives 0.29, though the three came out in the measured order. From the stack with no layer, which wasn't the check's zero, they were 0.20 V off. The measured values were interpolated or scaled from other doses, and the other elements and quantities are unchecked at this one. No measured shift was compared for Tb.", "limits": "There is no silicon channel, gate metal or fixed charge, and the layer was put at the interface by hand. The potentials have no explicit long-range electrostatics. PET-MAD's energies favour large dipoles more than r²SCAN's do, so it probably exaggerates differences between layers. The slab's free faces can set its gap. The melt's height is fixed by an assumed volume for each oxide, which the added thickness mostly repeats.", "note": "This is one small glass. Its step scatters from glass to glass by 0.6 to 1.2 V, depending on the layer, so only the mean of many is a prediction. A state's shares are as our DFT code divides it among the atoms, and another division would give other shares.", "caution": "Some of these results are doubtful; see the notes after them.", "zero_of_the_shifts": "The blank only adds HfO₂ to HfO₂, which should shift nothing, yet its vacuum step lies 0.41 ± 0.05 V from that of the stack with no layer, for an unknown cause. So the zero of these shifts is unsure by about that much, and those from the blank were mostly more negative than the measured ones.", "threshold_shift_of_all_cells_V": {"mean": -0.633, "standard_error": 0.089, "cells": 128, "mean_from_the_stack_with_no_layer": -0.223}, "r2SCAN": {"vacuum_step_hafnia_less_silica_eV": -1.029, "slab_gap_eV": 4.292, "highest_filled_state_shares": {"Si": 0.0, "O": 0.94, "Hf": 0.01, "Tb": 0.05}, "lowest_empty_state_shares": {"Si": 0.0, "O": 0.4, "Hf": 0.6, "Tb": 0.0}, "threshold_shift_V": -1.553, "largest_force_left_eV_per_angstrom": 0.111, "dopants": {"Tb": {"effective_coordination_number": 5.07, "oxygen_bond_angstrom": 2.263, "share_of_its_oxygens_on_Si": 0.38, "share_of_its_oxygens_on_Hf": 0.51}}, "Si_O_Si_bridges": 41, "oxygens_on_one_Si": 14, "O_O_bonds": 0}, "structure_from_the_learned_potentials": {"cell_angstrom": [10.5, 10.5, 31.0], "elements": "Si O O O O O Si O O O O O Si Si O Si O O O Si O O O Si O Si Si Si O O Si Si O Si Si Si O O O Si Si O Si O O Si O O O O O Si O Si O O O O Si O Si O Si O O O O O O O O O O O O O O O Hf Hf O O O O O Hf Hf Hf Hf O O O O O O O Hf O Hf Hf O Hf O Hf Hf O O O O O Hf O O O O O O Hf O O O Hf O O Hf Hf O Hf O O Hf O Hf Hf O Hf O O O O O O Hf Hf O Tb O O O Tb O O O O Tb Tb Tb O Tb Tb Tb Tb Tb O O O O O O Tb Tb O O O", "tags": "110111110011111110000100100001110110001000001000001010101010001011100111111222121221212111212211212222212221112112122112121111122212212211122211111111111111111111111111111111", "positions_angstrom": [[2.383, 10.181, 13.565], [1.178, 4.491, 13.045], [5.498, 1.942, 7.94], [5.263, 8.118, 12.672], [9.847, 1.696, 10.465], [3.706, 7.85, 10.32], [2.601, 6.838, 9.653], [2.858, 9.352, 12.242], [8.62, 5.064, 6.84], [3.021, 6.167, 8.146], [5.234, 2.12, 12.385], [6.963, 1.401, 10.614], [4.288, 8.773, 11.607], [8.405, 1.636, 11.425], [1.62, 2.62, 14.91], [0.425, 5.556, 17.192], [8.246, 6.042, 9.328], [2.45, 4.68, 5.937], [6.457, 4.384, 8.169], [3.416, 8.642, 6.401], [3.221, 0.674, 7.58], [8.895, 8.441, 10.429], [1.993, 8.897, 7.197], [6.089, 3.212, 7.118], [8.35, 3.04, 12.14], [8.752, 9.887, 7.462], [2.376, 6.126, 6.631], [6.188, 8.374, 7.952], [5.011, 3.895, 6.114], [4.154, 1.718, 10.06], [0.749, 3.956, 14.537], [5.4, 1.215, 11.039], [9.232, 0.253, 6.162], [7.772, 7.333, 10.24], [3.182, 2.141, 15.079], [0.744, 7.982, 7.724], [3.233, 3.182, 7.932], [9.786, 8.64, 7.634], [1.192, 7.667, 9.292], [7.53, 5.58, 7.956], [8.826, 3.444, 6.741], [0.48, 1.343, 7.78], [0.002, 1.269, 6.22], [3.533, 9.895, 5.371], [2.196, 5.77, 10.823], [3.462, 3.5, 6.333], [7.404, 2.807, 6.27], [4.726, 8.61, 7.334], [8.807, 0.345, 8.781], [3.287, 2.171, 5.426], [2.72, 6.494, 13.414], [3.953, 1.818, 8.482], [2.331, 9.252, 14.903], [2.821, 0.724, 5.974], [9.639, 3.894, 14.591], [9.991, 2.781, 5.813], [8.686, 0.335, 12.372], [9.069, 2.975, 8.283], [2.478, 5.308, 12.384], [6.768, 6.92, 7.534], [9.789, 1.638, 8.84], [0.836, 6.633, 6.793], [4.883, 3.519, 13.11], [7.237, 9.408, 7.288], [5.07, 10.144, 11.137], [0.923, 0.216, 13.177], [3.354, 0.91, 14.028], [3.229, 7.18, 5.72], [1.272, 0.677, 5.459], [7.542, 6.632, 11.694], [0.295, 7.077, 16.682], [6.456, 8.168, 9.574], [5.706, 7.883, 19.504], [8.268, 9.196, 18.125], [0.029, 9.669, 16.535], [10.015, 5.375, 25.58], [1.958, 5.381, 25.619], [7.526, 3.633, 23.811], [9.519, 0.304, 17.872], [0.81, 0.126, 25.2], [9.133, 1.894, 21.912], [10.053, 3.625, 23.623], [1.96, 8.874, 25.62], [5.934, 5.44, 20.924], [4.76, 5.387, 25.561], [10.173, 10.415, 21.557], [3.391, 8.88, 24.085], [9.942, 3.835, 21.502], [4.961, 8.075, 17.614], [3.629, 8.966, 21.873], [4.762, 1.886, 25.563], [1.084, 3.277, 20.537], [10.052, 7.127, 23.623], [4.801, 7.132, 23.603], [2.942, 8.607, 17.892], [3.637, 1.888, 21.867], [8.643, 5.383, 24.107], [3.592, 5.243, 21.959], [8.643, 1.883, 24.107], [0.811, 7.128, 25.202], [7.528, 7.135, 23.812], [6.051, 0.135, 25.195], [4.76, 8.884, 25.559], [2.348, 1.788, 20.091], [0.812, 3.626, 25.202], [2.272, 0.127, 23.802], [4.8, 3.63, 23.607], [3.835, 0.41, 19.627], [0.427, 8.59, 20.744], [1.201, 4.965, 15.784], [6.053, 3.634, 25.194], [1.511, 0.421, 21.233], [6.145, 8.887, 21.686], [7.2, 5.385, 25.624], [3.29, 6.935, 20.085], [2.275, 3.63, 23.805], [10.016, 8.883, 25.579], [7.488, 8.918, 20.046], [6.388, 0.231, 19.845], [1.962, 1.876, 25.619], [8.666, 3.698, 19.976], [6.053, 7.134, 25.192], [8.75, 5.378, 22.073], [1.475, 5.349, 18.386], [4.886, 7.154, 21.378], [4.986, 3.585, 21.356], [4.207, 6.801, 16.183], [3.392, 1.879, 24.088], [7.203, 1.886, 25.629], [7.525, 0.136, 23.813], [2.308, 5.154, 20.203], [7.2, 8.886, 25.625], [3.391, 5.382, 24.087], [5.048, 0.156, 21.475], [2.272, 7.13, 23.8], [8.643, 8.885, 24.106], [8.751, 8.897, 21.963], [6.239, 1.887, 21.804], [1.046, 0.786, 18.597], [4.799, 0.133, 23.606], [10.02, 1.877, 25.576], [10.051, 0.123, 23.62], [9.737, 7.079, 21.458], [7.653, 1.926, 20.265], [6.158, 4.418, 13.514], [9.645, 10.446, 14.537], [9.501, 1.429, 16.171], [9.724, 8.471, 13.243], [0.649, 5.655, 21.234], [8.53, 3.265, 16.536], [3.54, 3.547, 19.834], [6.091, 3.118, 19.607], [8.402, 7.057, 19.959], [3.5, 1.655, 16.594], [2.241, 7.135, 15.378], [7.409, 8.285, 13.267], [8.6, 7.766, 16.452], [7.905, 9.294, 15.12], [2.157, 10.308, 16.906], [5.878, 5.534, 15.563], [10.362, 9.434, 11.544], [7.161, 5.212, 19.046], [8.225, 4.951, 12.96], [6.573, 4.034, 16.942], [9.438, 4.985, 17.482], [6.675, 6.811, 17.285], [8.991, 0.219, 19.994], [7.673, 6.467, 14.622], [4.235, 3.296, 14.628], [2.41, 8.983, 20.038], [5.504, 1.287, 17.984], [3.745, 4.287, 12.26], [5.345, 9.87, 17.087], [7.85, 1.67, 18.13]]}, "structure_after_r2SCAN": {"cell_angstrom": [10.5, 10.5, 31.0], "elements": "Si O O O O O Si O O O O O Si Si O Si O O O Si O O O Si O Si Si Si O O Si Si O Si Si Si O O O Si Si O Si O O Si O O O O O Si O Si O O O O Si O Si O Si O O O O O O O O O O O O O O O Hf Hf O O O O O Hf Hf Hf Hf O O O O O O O Hf O Hf Hf O Hf O Hf Hf O O O O O Hf O O O O O O Hf O O O Hf O O Hf Hf O Hf O O Hf O Hf Hf O Hf O O O O O O Hf Hf O Tb O O O Tb O O O O Tb Tb Tb O Tb Tb Tb Tb Tb O O O O O O Tb Tb O O O", "tags": "110111110011111110000100100001110110001000001000001010101010001011100111111222121221212111212211212222212221112112122112121111122212212211122211111111111111111111111111111111", "positions_angstrom": [[2.151, 10.394, 13.396], [0.992, 4.458, 12.835], [5.498, 1.942, 7.94], [5.089, 8.018, 12.786], [9.795, 1.685, 10.462], [3.621, 7.82, 10.391], [2.556, 6.832, 9.633], [2.746, 9.383, 12.262], [8.62, 5.064, 6.84], [3.021, 6.167, 8.146], [5.113, 2.107, 12.361], [6.866, 1.336, 10.574], [4.169, 8.72, 11.706], [8.316, 1.603, 11.375], [1.292, 2.647, 14.727], [0.065, 5.615, 16.886], [8.24, 6.041, 9.326], [2.45, 4.68, 5.937], [6.457, 4.384, 8.169], [3.416, 8.642, 6.401], [3.221, 0.674, 7.58], [8.809, 8.465, 10.352], [1.993, 8.897, 7.197], [6.089, 3.212, 7.118], [8.2, 3.028, 12.038], [8.752, 9.887, 7.462], [2.376, 6.126, 6.631], [6.188, 8.374, 7.952], [5.011, 3.895, 6.114], [4.102, 1.58, 10.045], [0.482, 4.012, 14.325], [5.332, 1.144, 11.064], [9.232, 0.253, 6.162], [7.71, 7.347, 10.177], [2.878, 2.298, 14.942], [0.744, 7.982, 7.724], [3.233, 3.182, 7.932], [9.786, 8.64, 7.634], [1.172, 7.71, 9.29], [7.53, 5.58, 7.956], [8.826, 3.444, 6.741], [0.48, 1.343, 7.78], [0.002, 1.269, 6.22], [3.533, 9.895, 5.371], [2.041, 5.696, 10.658], [3.462, 3.5, 6.333], [7.404, 2.807, 6.27], [4.726, 8.61, 7.334], [8.807, 0.345, 8.781], [3.287, 2.171, 5.426], [2.502, 6.497, 13.193], [3.953, 1.818, 8.482], [1.723, 9.57, 14.747], [2.821, 0.724, 5.974], [9.382, 3.986, 14.384], [9.991, 2.781, 5.813], [8.556, 0.266, 12.283], [9.069, 2.975, 8.283], [2.3, 5.264, 12.215], [6.768, 6.92, 7.534], [9.789, 1.638, 8.84], [0.836, 6.633, 6.793], [4.69, 3.532, 12.989], [7.237, 9.408, 7.288], [5.058, 10.07, 11.307], [0.791, 0.472, 12.797], [3.166, 1.026, 13.958], [3.229, 7.18, 5.72], [1.272, 0.677, 5.459], [7.386, 6.703, 11.612], [-0.113, 7.129, 16.365], [6.381, 8.174, 9.562], [5.136, 8.018, 19.245], [7.711, 9.39, 17.886], [-0.33, 9.747, 16.533], [9.391, 5.53, 25.329], [1.334, 5.536, 25.368], [6.902, 3.787, 23.56], [9.04, 0.461, 17.649], [0.186, 0.28, 24.949], [8.515, 2.06, 21.669], [9.428, 3.779, 23.371], [1.335, 9.029, 25.368], [5.327, 5.591, 20.682], [4.136, 5.542, 25.31], [9.574, 10.57, 21.321], [2.766, 9.034, 23.834], [9.344, 4.007, 21.253], [4.425, 8.257, 17.34], [3.037, 9.13, 21.644], [4.137, 2.041, 25.312], [0.534, 3.445, 20.384], [9.428, 7.281, 23.372], [4.177, 7.286, 23.351], [2.433, 8.698, 17.713], [3.048, 2.029, 21.634], [8.019, 5.537, 23.856], [2.988, 5.362, 21.728], [8.018, 2.037, 23.856], [0.186, 7.282, 24.95], [6.904, 7.289, 23.56], [5.427, 0.29, 24.943], [4.136, 9.039, 25.308], [1.777, 1.956, 19.877], [0.188, 3.781, 24.95], [1.648, 0.282, 23.55], [4.176, 3.785, 23.355], [3.25, 0.557, 19.385], [-0.189, 8.75, 20.535], [0.937, 5.062, 15.519], [5.428, 3.788, 24.943], [0.902, 0.578, 20.995], [5.54, 9.047, 21.423], [6.576, 5.539, 25.373], [2.689, 7.089, 19.913], [1.65, 3.785, 23.553], [9.391, 9.038, 25.328], [6.904, 9.072, 19.767], [5.83, 0.397, 19.597], [1.338, 2.031, 25.368], [8.096, 3.862, 19.713], [5.428, 7.289, 24.94], [8.131, 5.536, 21.823], [1.065, 5.44, 18.121], [4.304, 7.318, 21.135], [4.401, 3.742, 21.118], [3.713, 7.049, 15.877], [2.767, 2.034, 23.836], [6.578, 2.041, 25.378], [6.9, 0.291, 23.562], [1.73, 5.292, 19.992], [6.576, 9.04, 25.374], [2.766, 5.536, 23.836], [4.461, 0.317, 21.226], [1.648, 7.284, 23.549], [8.018, 9.04, 23.854], [8.118, 9.059, 21.692], [5.658, 2.045, 21.552], [0.554, 1.028, 18.38], [4.175, 0.287, 23.355], [9.396, 2.031, 25.324], [9.426, 0.278, 23.369], [9.109, 7.233, 21.204], [7.098, 2.088, 20.02], [5.961, 4.428, 13.396], [9.661, 10.455, 14.421], [9.099, 1.519, 15.936], [9.805, 8.489, 13.138], [0.013, 5.828, 20.925], [8.042, 3.376, 16.222], [2.975, 3.692, 19.606], [5.52, 3.273, 19.356], [7.82, 7.211, 19.67], [3.107, 1.932, 16.488], [1.75, 7.344, 15.026], [7.306, 8.492, 13.032], [8.217, 7.86, 16.305], [7.79, 9.417, 14.892], [1.833, 10.52, 16.83], [5.466, 5.823, 15.25], [10.365, 9.438, 11.387], [6.562, 5.359, 18.776], [7.999, 4.999, 12.838], [6.115, 4.287, 16.69], [9.094, 5.008, 17.156], [6.178, 7.033, 17.014], [8.455, 0.422, 19.735], [7.415, 6.613, 14.447], [3.929, 3.433, 14.464], [1.806, 9.126, 19.831], [5.013, 1.53, 17.749], [3.594, 4.27, 12.063], [4.648, 10.087, 16.805], [7.325, 1.85, 17.849]]}, "notes_on_the_results": {"known_limit": "Where our DFT code holds a lanthanide's 4f shell in the core, it uses pslibrary's PAW files with an added f projector. That projector was set by agreement with VASP, so a repeat in VASP isn't wholly independent. "}, "run_times": ["melt and quench of 2 cells with the learned potential PET-MAD, 64 runs (174 atoms): 2,714 to 5,619 s each on 4 vCPUs (AMD EPYC, Intel Xeon).", "r²SCAN relaxation in our DFT code, 128 runs (174 atoms): 144 to 793 s each on 16 vCPUs (AMD EPYC, Intel Xeon).", "HSE06 single point in our DFT code, 4 runs (174 atoms): 538 to 1,112 s each on 16 vCPUs (AMD EPYC, Intel Xeon)."]}